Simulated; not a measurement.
{"formula": "Ba2CaRuO6", "space_group": "Fm-3m", "property": "magnetic ordering temperature, exchange couplings and magnons", "method": {"name": "r²SCAN linear response, with a classical Monte Carlo", "program": "The DFT code and UppASD 6.0.2"}, "notes": ["These values belong to the calculated collinear order, which may well not be the real one, and another order would have others.", "The spins are turned slightly, with all the electrons free to relax, and the energy is mapped on E = −Σ J e·e over pairs of unit vectors, so a positive J favours parallel spins.", "The Curie–Weiss temperature is much rougher than an ordering temperature, and can have the wrong sign where couplings compete.", "A coupling's neighbours are the number of such pairs that an atom of its first site has, on average.", "The remaining notes are on the crystal's structure and ground state.", "Without a U, r²SCAN can turn an insulating oxide or halide with moments into a metal.", "r²SCAN can give a metal moments that are too large, or that the real one lacks, and can choose the wrong order."], "caution": "Some of these results are doubtful; see the notes after them.", "structure": {"cell": {"a": 8.343}, "sites": [["Ba", "8c", 0.25, 0.25, 0.25], ["Ca", "4a", 0, 0, 0], ["Ru", "4b", 0.5, 0.5, 0.5], ["O", "24e", 0.2707, 0, 0]], "relaxed_in": "r²SCAN", "starting_structure": "a calculated one from the Open Quantum Materials Database"}, "values": {"curie_temperature_K": 85, "mean_field_temperature_K": 142, "curie_weiss_temperature_K": 142, "model_keeps_the_order": true, "magnon_bandwidth_meV": 69, "mean_spins_with_what_they_induce_μB": {"Ru": 2.0}, "chief_couplings": [{"pair": "Ru–Ru", "distance_Å": 5.9, "neighbours": 12, "J_meV": 4.74}, {"pair": "Ru–Ru", "distance_Å": 8.34, "neighbours": 6, "J_meV": -2.36}, {"pair": "Ru–Ru", "distance_Å": 10.22, "neighbours": 24, "J_meV": -0.27}]}, "ground_state": {"method": "r²SCAN", "program": "dft", "energy_above_hull_meV_per_atom": 0, "magnetic_order": "ferromagnetic"}, "notes_on_the_results": {"notes": ["An oxide or a halide without a gap is often a false metal, whose couplings can be far from the real crystal's.", "In this calculation it is a metal.", "All of one atom's couplings add up to: Ru +36.6 meV. The model fades them out between 12 and 24 Å, and each sum is of the faded ones, though the chief couplings are given whole.", "In the model this order is stable against every small turn, so no spiral, canting or other order lies lower.", "Couplings that oppose this order cancel 38% of those that favour it. The Monte Carlo's figure is sensitive to errors in that share.", "The magnons are from linear spin-wave theory without anisotropy, and the stiffness D of ħω = Dq² is 77 meV Å². That is an exchange stiffness A of 0.43 pJ/m. But the long waves depend too much on distant couplings for that to be given as a value. The higher magnons would be broadened by the electrons' spin flips.", "The response is on a k-mesh of 600 points, with a smearing of 0.1 eV.", "A metal's distant couplings converge slowly. In our test on 142 metals of up to 16 atoms, by the force theorem, a k-mesh 1.5 times as fine, with the couplings faded out by 36 Å, changed the mean-field temperature by a median 1%. It changed those stiffnesses and magnon speeds that we would give as values by a median 3%, and one in ten by over 14%, and it reversed the order's stability against small turns in 9 of the metals.", "The remaining notes are on the crystal's structure and ground state.", "The crystal's relaxation began in space group I4/m with 10 atoms in the primitive cell, and ended within 0.03 Å of the higher symmetry of space group Fm-3m.", "The Ru ions lie on a symmetry axis and, by a rough count from the net moment, may have their d level partly filled. Uniform strains that split it led to no clearly lower state, but no run started from a Jahn–Teller distortion that alternates from ion to ion. So r²SCAN could have missed a gap that needs such a distortion, or an order of the orbitals or charges.", "The ground state leaves out spin–orbit coupling, which is strong on Ru, and can change or remove the moments, and with them the order and any gap."]}, "run_times": {"this_property": ["r²SCAN single point (10 atoms, 5×5×5 k-mesh, spin-polarised, light settings): 13 s on 4 vCPUs (AMD EPYC).", "r²SCAN single point with exchange couplings (10 atoms, 600 k-points, spin-polarised): 5.7 min on 4 vCPUs (Intel Xeon).", "UppASD, classical Heisenberg Monte Carlo temperature scan with the model's ground state and spin waves (1 spin and 190 couplings per cell, supercells of some thousands of spins): 3.2 min on 2 vCPUs (AMD EPYC).", "Together these used 30 vCPU-minutes."]}}